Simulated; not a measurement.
{"formula": "Rb2PbU3S8", "space_group": "R3m", "property": "effective masses", "method": {"name": "r²SCAN+rVV10 without spin–orbit coupling or phonons, as the bare bands' conductivity masses, averaged over each edge's carriers at 300 K", "program": "The DFT code and BoltzTraP2 26.3.1"}, "notes": ["A carrier's mass is the harmonic mean over directions.", "The distance to the next band is the least at one k-point, among the states within 0.1 eV of the edge.", "A density-of-states mass is that of one band with both spins which would hold as many carriers.", "The moments are held in their order, which a real crystal may have lost at 300 K. Another order, even of nearly the same energy, can halve or double a heavy mass.", "Values are capped at 50 mₑ. A heavier mass is only rough, and the interpolation's noise can make it far too light.", "In reality an actinide's 5f bands are much changed by spin–orbit coupling and by correlation, which are left out, so the figures for any edge that is made of them are only a rough guide.", "Coordinates of k are in the reciprocal axes of the conventional cell.", "The remaining notes are on the crystal's structure and ground state.", "A partly filled 5f shell has several states in r²SCAN, and a calculation can end in one that is up to 0.1 eV per atom above the lowest, with another gap and another ranking of the magnetic orders.", "The ground state's moments on uranium are the spins alone, without the orbital moments that spin–orbit coupling brings. The real moments on uranium, and their order, may be quite different, or they may vanish.", "r²SCAN puts the filled 5f levels of uranium too high and the empty ones too low, so the real gap may be much wider than r²SCAN's.", "The ground state's two gaps alone don't show whether spin–orbit coupling has inverted the bands.", "r²SCAN+rVV10 can choose the wrong magnetic order, or give one to a crystal that really has none."], "caution": "Some of these results are doubtful; see the notes after them.", "values": {"electron_mass_mₑ": 3.3, "electron_masses_by_direction_mₑ": {"in the ab plane": 2.2, "along c": "over 50"}, "electron_density_of_states_mass_mₑ": 5.4, "effective_density_of_conduction_states_at_300_K_per_cm3": 3.1e+20, "conduction_bottom_at": "near k = (0.33, 0.33, 0.29)", "distance_to_the_next_conduction_band_of_its_spin_eV": 0.04, "distance_to_the_conduction_bottom_of_the_other_spin_eV": 0.64, "hole_mass_mₑ": 11, "hole_masses_by_direction_mₑ": {"in the ab plane": 7.1, "along c": "over 50"}, "hole_density_of_states_mass_mₑ": 7.5, "effective_density_of_valence_states_at_300_K_per_cm3": 5.1e+20, "valence_top_at": "near k = (0.33, 0.33, 0.29)", "distance_to_the_next_valence_band_of_its_spin_eV": 0.0, "distance_to_the_valence_top_of_the_other_spin_eV": 1.56}, "structure": {"cell": {"a": 8.153, "c": 23.546}, "sites": [["Rb", "3a", 0, 0, 0], ["Rb", "3a", 0, 0, 0.3614], ["Pb", "3a", 0, 0, 0.6098], ["U", "9b", 0.1686, 0.8314, 0.831], ["S", "3a", 0, 0, 0.2255], ["S", "3a", 0, 0, 0.7726], ["S", "9b", 0.152, 0.848, 0.1056], ["S", "9b", 0.1743, 0.8257, 0.5615]], "relaxed_in": "r²SCAN+rVV10", "starting_structure": "a calculated one from the Alexandria database"}, "ground_state": {"method": "r²SCAN+rVV10", "program": "dft", "energy_above_hull_meV_per_atom": 90, "magnetic_order": "ferromagnetic", "kind_of_order_is_decided_in_this_method": false}, "notes_on_the_results": {"notes": ["Electrons, whose edge lies at a point near k = (0.33, 0.33, 0.29): 2.20 mₑ in the ab plane and 1500 along c, with a harmonic mean of 3.30. Their density-of-states mass, that of one band with both spins which would hold as many carriers as all their valleys do, is 5.38 mₑ. At the edge's own wavevector, the next band of its spin lies 0.21 eV higher. Among the states within 0.1 eV of the edge, that vertical distance falls to about 0.04 eV. The other spin's edge lies about 0.64 eV higher.", "Holes, whose edge lies at a point near k = (0.33, 0.33, 0.29): 7.06 mₑ in the ab plane and 22000 along c, with a harmonic mean of 10.6. Their density-of-states mass, that of one band with both spins which would hold as many carriers as all their valleys do, is 7.45 mₑ. At the edge's own wavevector, the next band of its spin lies 0.26 eV lower. Among the states within 0.1 eV of the edge, that vertical distance falls to zero. The other spin's edge lies about 1.56 eV lower.", "HSE06 puts the conduction bottom at zone-boundary point k = (0, 0, 1.5), so the electrons' masses may differ from these.", "HSE06 puts the valence top at Γ, so the holes' masses may differ from these.", "The gap of these bands, 0.40 eV, is well under HSE06's, 2.16, so their edges may be other states than the real ones, or have other shapes.", "The remaining notes are on the crystal's structure and ground state.", "The magnetic order is undecided, since the lowest states are too close to rank with confidence."], "on_the_method": {"known_error": "We have no test on magnets or on bands as narrow as its electrons' and holes', whose masses depend strongly on the functional, and whose real carriers often hop as small polarons."}}, "run_times": {"this_property": ["r²SCAN+rVV10 single point with band energies, 6 runs (14 atoms, 98 k-points, spin-polarised): from 13 s (bands at 19 k-points) to 2.9 min (bands at 320 k-points) on 16 vCPUs, summing to 9.1 min.", "BoltzTraP2, band interpolation and Boltzmann transport (14 atoms, 10 bands, 352 irreducible k-points): 4 s on 4 vCPUs (Intel Xeon).", "Together these used 2.4 vCPU-hours."]}}